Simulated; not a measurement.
{"formula": "Ba2MnAu3Sb4", "space_group": "P-4m2", "property": "Mössbauer parameters", "of": {"nucleus": "197Au"}, "method": {"name": "r²SCAN+rVV10", "program": "dft", "known_error": "Those of linear gold(I) were 11 to 38% too small, and those of square-planar gold(III) up to 1.9 mm/s off, most of all where the measured one is near zero. These runs use the DFT code's usual PAW data, as the ground state did."}, "notes": ["The hyperfine field rests on the calculated magnetic order, leaves out its orbital and dipolar parts, which can be as large, and isn't given as a value. It has hardly been tested at this nucleus, and may be several times off.", "Spin–orbit coupling is left out, which can move the gradients at and beside Au and Sb. In our tests it moved some heavy elements' by next to nothing, and Bi's in Bi₂Se₃ by over half.", "The gradients are those of the magnetic state, whose order, uneven filling of the orbitals or slight distortion can give a site a gradient or an asymmetry that the structure's symmetry forbids.", "The remaining notes are on the crystal's structure and ground state.", "r²SCAN+rVV10 can give a metal moments that are too large, or that the real one lacks, and can choose the wrong order."], "caution": "Some of these results are doubtful; see the notes after them.", "values": {"sites": {"Au1": {"isomer_shift_mm_per_s": null, "quadrupole_splitting_mm_per_s": -0.08, "Vzz_1e21_V_per_m2": -0.75, "asymmetry": 0, "Vzz_axis": "along c", "contact_hyperfine_field_T": null}, "Au2": {"isomer_shift_mm_per_s": null, "quadrupole_splitting_mm_per_s": -0.84, "Vzz_1e21_V_per_m2": -7.93, "asymmetry": 0.03, "Vzz_axis": "along c (towards a neighbouring Sb)", "contact_hyperfine_field_T": null}}}, "structure": {"cell": {"a": 4.825, "c": 11.321}, "sites": [["Ba", "2g", 0, 0.5, 0.2506], ["Mn", "1a", 0, 0, 0], ["Au", "1b", 0.5, 0.5, 0], ["Au", "2g", 0, 0.5, 0.6313], ["Sb", "1c", 0.5, 0.5, 0.5], ["Sb", "1d", 0, 0, 0.5], ["Sb", "2g", 0, 0.5, 0.8713]], "relaxed_in": "r²SCAN+rVV10", "starting_structure": "a calculated one from the Alexandria database"}, "ground_state": {"method": "r²SCAN+rVV10", "program": "dft", "energy_above_hull_meV_per_atom": 34, "magnetic_order": "antiferromagnetic"}, "notes_on_the_results": {"notes": ["The parameters are for atoms at rest. Velocities are for the γ ray of 77.3 keV. The splitting has the sign of eQVzz, for the ground level's tabulated quadrupole moment Q of +547 mb (Stone, IAEA, INDC(NDS)-0833, 2021). A site's number counts its element's sites in the structure's order.", "At Au1 the isomer shift comes out as +1.04 mm/s.", "At Au1, a coarser mesh of k-points changes the quadrupole splitting by 0.01 mm/s.", "At Au1 the calculation gives a contact hyperfine field of zero.", "At Au2 the isomer shift comes out as +1.94 mm/s.", "At Au2 the calculation gives a contact hyperfine field of zero.", "By Löwdin's projections in the DFT code, Au1's d orbitals hold 9.72 electrons, and dxy + dx²−y² − (dxz + dyz)/2 − dz² is 0.00, with z along the axis of Vzz; Au2's d orbitals hold 9.66 electrons, and dxy + dx²−y² − (dxz + dyz)/2 − dz² is 0.00, with z along the axis of Vzz. These counts move charge from anions to cations, so they compare only between sites with like neighbours, and to about 0.03 electron. A positive imbalance makes Vzz more positive, but uneven p orbitals, which aren't counted, often outweigh it.", "The isomer shift is against a source in Pt, from the density at the nucleus by a straight line that is fitted to the measured shifts of 12 sites. It misses those by nearly a fifth of their range, so the shift isn't given as a value."]}, "run_times": {"this_property": ["r²SCAN+rVV10 single point with electric field gradients (20 atoms, 392 k-points, spin-polarised): 1.9 min on 16 vCPUs (Intel Xeon).", "r²SCAN+rVV10 single point with electric field gradients on a coarser k-mesh as a check (20 atoms, 200 k-points, spin-polarised): 2.5 min on 16 vCPUs (Intel Xeon).", "r²SCAN+rVV10 single point (20 atoms, 200 k-points, spin-polarised): 82 s on 16 vCPUs (AMD EPYC).", "Together these used 92 vCPU-minutes."]}}